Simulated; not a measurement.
{"formula": "NdPdTl", "space_group": "P-62m", "property": "orbital make-up of the electronic states", "method": {"name": "r²SCAN, with Löwdin's projections of the states", "program": "our DFT code", "known_error": "In our tests on 61 crystals, our DFT code and VASP agreed within 0.05 eV on a centre and 1 point on a share nine times in ten, but another choice of orbitals often changes a share by 10 to 60% of itself, and typically moves a centre by 0.1 eV, or by 0.3 for an early metal's d and 0.7 for a metal's p."}, "notes": ["Our DFT code projects the states on free atoms' orbitals, made orthogonal by Löwdin's method, and our own script averages over energy, so counts and shares are approximate.", "A shell's centre is the mean energy of the middle 80% of its filled states, over all its element's atoms, and its marks are the means around their 10% and 90% points. Its count includes its share of the bonds, so a formally empty shell has one too.", "Energies are from the Fermi level, and states are counted down to −12 eV, or −17 for Nd 5d, Tl 6s and Tl 6p. A shell may have gaps between its marks, so its centre is a mean and needn't be a level. Weight in a distant band can pull a mark far out, and the centre too.", "Densities of states are of both spins, and are converged to about 5%, except beside narrow peaks and in dips. Those at the Fermi level are averaged over about 0.1 eV, so beside a steep edge they take in its tail.", "The rest of the states lies in shells that aren't named, such as most elements' outer s, or in no orbital, as between the atoms. Most metals' empty p shells aren't projected on, so their neighbours' counts and shares take in part of that weight.", "The d shell of Nd is wide enough to take in part of the neighbours' states, so its weight in the filled states and at the Fermi level can be too high.", "These states are calculated without spin–orbit coupling, which would split Tl 6p.", "The remaining notes are on the crystal's structure and ground state.", "Nd is calculated as trivalent, with its 4f electrons held in the core, so their moment and levels are left out. Its PAW file is pslibrary's, regenerated with an added f projector that was set by agreement with VASP.", "The ground state's values with spin–orbit coupling are our DFT code's without it, plus the changes that VASP finds in r²SCAN, since our DFT code can't add it with our PAW files that hold 4f electrons in the core."], "caution": "The crystal's structure or ground state is in some doubt; see the notes after the results.", "values": {"filled_shells": {"Nd 5d": {"electrons_per_atom": 2.1, "centre_eV": -2.18, "lower_mark_eV": -6.0, "upper_mark_eV": -0.2}, "Pd 4d": {"electrons_per_atom": 9.3, "centre_eV": -3.11, "lower_mark_eV": -3.7, "upper_mark_eV": -2.3}, "Tl 6s": {"electrons_per_atom": 1.3, "centre_eV": -6.87, "lower_mark_eV": -8.2, "upper_mark_eV": -2.9}, "Tl 6p": {"electrons_per_atom": 2.1, "centre_eV": -2.07, "lower_mark_eV": -4.8, "upper_mark_eV": -0.3}}, "states_at_the_fermi_level_per_eV_per_atom": 0.74, "mean_states_per_eV_per_atom_in_ranges_from_the_fermi_level": {"−1.5 to 0 eV": 0.52, "−0.3 to 0 eV": 0.73, "0 to 0.3 eV": 0.52, "0 to 1.5 eV": 0.5}, "shares_at_the_fermi_level_percent": {"Nd 5d": 43, "Tl 6p": 38, "Pd 4d": 9, "Tl 6s": 2, "the rest": 8}, "states_at_the_fermi_level_per_eV_per_atom_of_its_element": {"Nd 5d": 0.96, "Pd 4d": 0.21, "Tl 6s": 0.038, "Tl 6p": 0.85}}, "structure": {"cell": {"a": 7.91, "c": 3.911}, "sites": [["Nd", "3f", 0.4051, 0, 0], ["Pd", "1a", 0, 0, 0], ["Pd", "2d", "1/3", "2/3", 0.5], ["Tl", "3g", 0.7373, 0, 0.5]], "relaxed_in": "r²SCAN", "starting_structure": "a measured one from the Crystallography Open Database"}, "ground_state": {"method": "r²SCAN", "program": "our DFT code", "energy_above_hull_meV_per_atom": 0, "magnetic_order_without_4f_moments": "none"}, "notes_on_the_results": {"notes": ["Within 1.5 eV of the Fermi level the density of states, per eV and atom and averaged over about 0.1 eV, is highest (0.82) at −0.05 eV. It stays above half of that from −0.88 to +0.58 eV. Within 1.5 eV of the Fermi level it is lowest (0.24) at −1.40 eV.", "The remaining notes are on the crystal's structure and ground state.", "Learned potentials relaxed some other structures of this formula and put them higher, and DFT didn't calculate them, so one may still be lower."]}, "run_times": {"this_property": ["Our DFT code, r²SCAN single point with density of states (9 atoms, 225 k-points, 1,700-point k-mesh for the density of states): 26 s on 16 vCPUs (AMD EPYC)."]}}